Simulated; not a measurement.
{"formula": "Ca2MnCrO6", "space_group": "P-1", "property": "band gap", "method": {"name": "HSE06, without phonons or spin–orbit coupling", "program": "dft", "known_error": "In our tests on 44 magnetic insulators of 3d metals, HSE06 missed the measured gap, mostly an edge of absorption, by 0.7 eV on average, and was usually too wide."}, "notes": ["Those differ slightly, which adds to the error of any difference between the runs, and can by itself fail a check.", "The least direct gap is taken within one spin.", "HSE06 can hold up moments and open a false gap in a compound that is really a metal, as many with one d electron or a mixed valence are.", "Coordinates of k are in the reciprocal axes of the conventional cell.", "The remaining notes are on the crystal's structure and ground state.", "r²SCAN+U can choose the wrong magnetic order, or give one to a crystal that really has none.", "With a U, an order of the d orbitals can distort a crystal far more than it really does."], "structure": {"cell": {"a": 5.274, "b": 5.321, "c": 7.4, "alpha": 90.16, "beta": 90.16, "gamma": 90.08}, "sites": [["Ca", "2i", 0.0056, 0.5386, 0.2496], ["Ca", "2i", 0.4897, 0.0372, 0.2505], ["Mn", "1a", 0, 0, 0], ["Mn", "1b", 0, 0, 0.5], ["Cr", "1e", 0.5, 0.5, 0], ["Cr", "1h", 0.5, 0.5, 0.5], ["O", "2i", 0.076, 0.017, 0.7503], ["O", "2i", 0.2091, 0.283, 0.0392], ["O", "2i", 0.2119, 0.2883, 0.4649], ["O", "2i", 0.2834, 0.7908, 0.4637], ["O", "2i", 0.2874, 0.7859, 0.0336], ["O", "2i", 0.4379, 0.5094, 0.7497]], "relaxed_in": "r²SCAN+U (U = 1.7 eV on Mn and 1 eV on Cr)", "starting_structure": "a calculated one from the Open Quantum Materials Database"}, "values": {"band_gap_eV": 1.84, "gap_type": "indirect", "valence_top_at": "zone-boundary point k = (0.5, −0.5, 0)", "conduction_bottom_at": "Γ", "least_direct_gap_eV": 1.93, "least_direct_gap_at": "zone-boundary point k = (0.5, −0.5, 0)", "sizes_of_the_largest_moments_within_atomic_spheres_μB": {"Mn": 2.56, "Cr": 1.66}}, "ground_state": {"method": "r²SCAN+U", "program": "dft", "energy_above_hull_meV_per_atom": 33, "band_gap_eV": 0.45, "magnetic_order": "ferrimagnetic", "kind_of_order_is_decided_in_this_method": null}, "notes_on_the_results": {"notes": ["Both edges belong to the minority spin.", "The remaining notes are on the crystal's structure and ground state.", "The crystal's structure is within 0.1 Å of space group P2_1/m.", "The crystal's relaxation began in space group P2_1/m with 20 atoms in the primitive cell, and didn't keep that symmetry.", "Against the structure on which the magnetic orders were first compared, the lowest one's relaxation shifts atoms by up to 0.05 Å.", "An antiferromagnet with a longer period may be lower."]}, "run_times": {"this_property": ["HSE06 single point with band energies (20 atoms, 32 k-points, bands at 5 k-points, spin-polarised): 80 s on 16 vCPUs (Intel Xeon).", "PBEsol+U single point (20 atoms, 18 k-points, spin-polarised): 16 s on 4 vCPUs (Intel Xeon).", "PBEsol+U single point (20 atoms, 18 k-points, spin-polarised): 6 s on 16 vCPUs (Intel Xeon).", "PBEsol+U search for the lowest filling of the orbitals (20 atoms, 18 k-points, spin-polarised, light settings): 1.7 min on 4 vCPUs (Intel Xeon).", "HSE06 single point with band energies (20 atoms, 32 k-points, bands at 5 k-points, spin-polarised): 5.3 min on 16 vCPUs (Intel Xeon).", "Together these used 1.9 vCPU-hours."]}}